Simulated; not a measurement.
{"formula": "Ni8Ge", "space_group": "I4/mmm", "property": "Raman spectrum", "method": {"name": "harmonic modes at Γ, from force constants by displacements in r²SCAN", "program": "The DFT code, with our own scripts for the modes and their symmetries", "known_error": "In our tests on 8 metals, half of 23 measured Raman lines were met within 2.1%, but three were 13 to 15% off."}, "notes": ["The lines' areas aren't calculated.", "Scattering by magnons is left out.", "The k-points can move a metal's low modes far: in our tests a denser mesh raised one by half in one metal, and made a large imaginary one real in another.", "The remaining notes are on the crystal's structure and ground state.", "r²SCAN can give a metal moments that are too large, or that the real one lacks, and can choose the wrong order."], "caution": "Some of these results are doubtful; see the notes after them.", "structure": {"cell": {"a": 7.414, "c": 3.525}, "sites": [["Ni", "8h", 0.3329, 0.3329, 0], ["Ni", "8i", 0.3353, 0, 0], ["Ge", "2a", 0, 0, 0]], "relaxed_in": "r²SCAN", "starting_structure": "a calculated one from the Alexandria database"}, "values": {"lines_allowed_by_symmetry": 8, "strongest_line_cm-1": null, "strongest_line_percent_of_area": null, "strongest_line_efficiency_1e-9_per_cm_per_sr": null, "total_efficiency_1e-9_per_cm_per_sr": null, "lines": [{"frequency_cm-1": 174, "symmetry": "B2g", "kinetic_energy_and_motion": "Ni 100%"}, {"frequency_cm-1": 184, "symmetry": "Eg", "kinetic_energy_and_motion": "Ni 100%"}, {"frequency_cm-1": 189, "symmetry": "B1g", "kinetic_energy_and_motion": "Ni 100%"}, {"frequency_cm-1": 248, "symmetry": "Eg", "kinetic_energy_and_motion": "Ni 100%"}, {"frequency_cm-1": 252, "symmetry": "A1g", "kinetic_energy_and_motion": "Ni 100%"}, {"frequency_cm-1": 258, "symmetry": "B2g", "kinetic_energy_and_motion": "Ni 100%"}, {"frequency_cm-1": 263, "symmetry": "B1g", "kinetic_energy_and_motion": "Ni 100%"}, {"frequency_cm-1": 271, "symmetry": "A1g", "kinetic_energy_and_motion": "Ni 100%"}], "optical_modes_by_where_symmetry_allows_them": {"Raman": "2A1g + 2B1g + 2B2g + 2Eg", "infrared": "2A2u + 4Eu", "neither Raman nor infrared": "2A2g + B1u + B2u"}}, "ground_state": {"method": "r²SCAN", "program": "dft", "energy_above_hull_meV_per_atom": 35, "magnetic_order": "ferromagnetic"}, "notes_on_the_results": {"notes": ["In r²SCAN the crystal has no gap, so any laser would be in resonance.", "A separate calculation of its harmonic spectrum, by frozen waves, found no imaginary mode at its own wavevectors."]}, "run_times": {"this_property": ["r²SCAN finite-difference Γ-point phonons with their ground state (9 atoms, 1,029 k-points, spin-polarised): 13 min on 16 vCPUs (Intel Xeon)."]}}